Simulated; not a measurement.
{"formula": "Y5NS5", "space_group": "C2/m", "property": "relaxed structure and formation energy", "method": {"name": "r²SCAN", "program": "dft", "known_error": "On compounds other than oxides and halides in our tests, it missed measured formation enthalpies by 0.06 eV per atom and volumes by 1.6% on average. Its competing phases and elements may have used any of our builds. Put on one zero, their energies agreed within 0.13 meV per atom in nine of ten, but about one magnetic run in fifty ended in another state."}, "notes": ["A learned potential took the relaxation's first steps, and DFT finished it. No distortion of lower symmetry was looked for, except any that an order of spins or orbitals brings, so the crystal may be unstable against one.", "The hull is built from a list of measured and predicted phases of these elements, in the same method. Most of those were relaxed by a learned potential and then loosely by DFT, which in a few left the potential's cell as it was.", "In our tests the cohesive energies of 22 transition metals missed by 0.4 eV per atom on average, and a compound carries its elements' errors in proportion.", "The states at the Fermi level are averaged over about 0.1 eV.", "A label such as Y1 counts that element's sites, in the structure's order.", "The formation energy is relative to hcp Y (ferromagnetic in r²SCAN, unlike the real metal; the moments lower that metal by about 40 meV per Y atom), N₂ molecules and orthorhombic S₈.", "Our list of phases has no other structure of this formula, so none was compared."], "values": {"formation_energy_eV_per_atom": -2.24, "energy_above_hull_meV_per_atom": 68, "cohesive_energy_eV_per_atom": 5.89, "band_gap_eV": 0.0, "states_at_fermi_level_per_eV_per_atom": 0.27, "unenhanced_sommerfeld_coefficient_mJ_per_K2_per_mol_of_atoms": 0.63, "density_g_per_cm3": 4.33, "volume_Å3_per_atom": 21.55, "magnetic_order": "none", "dimensions_of_bonding": 3, "is_polar": false, "nearest_neighbours_Å": {"Y–N": 2.47, "Y–S": 2.64}, "neighbours": {"Y1": "2 N at 2.71 Å and 4 S (2 at 2.71 and 2 at 2.72 Å) [YN₂S₄ octahedron, angles 87 to 93°]", "Y2 and Y3": "1 N at 2.47 to 2.53 Å and 5 S at 2.64 to 2.85 Å [YNS₅ octahedron, angles 84 to 96°]", "N": "6 Y (2 at 2.47, 2 at 2.53 and 2 at 2.71 Å)", "S1": "4 Y (2 at 2.64 and 2 at 2.68 Å)", "S2": "5 Y at 2.71 to 2.75 Å", "S3": "5 Y (3 at 2.72, 1 at 2.83 and 1 at 2.85 Å)"}, "shortest_distances_of_other_pairs_Å": {"Y–Y": 3.5}, "lowest_mixture_of_other_formulas": [{"formula": "Y5S6", "space_group": "C2/m", "share_of_atoms": 0.667, "formation_energy_eV_per_atom": -2.368, "structure_is_from": "Alexandria"}, {"formula": "Y4N2S3", "space_group": "C2/m", "share_of_atoms": 0.273, "formation_energy_eV_per_atom": -2.239, "structure_is_from": "the Materials Project"}, {"formula": "YN", "space_group": "Fm-3m", "share_of_atoms": 0.061, "formation_energy_eV_per_atom": -1.959, "structure_is_from": "the Materials Project"}], "energy_above_that_mixture_meV_per_atom": 68}, "structure": {"cell": {"a": 12.162, "b": 5.422, "c": 7.582, "beta": 108.52}, "sites": [["Y", "2a", 0, 0, 0], ["Y", "4i", 0.3451, 0, 0.6853], ["Y", "4i", 0.3513, 0, 0.1589], ["N", "2b", 0, 0.5, 0], ["S", "2d", 0, 0.5, 0.5], ["S", "4i", 0.1675, 0, 0.8343], ["S", "4i", 0.1743, 0, 0.331]], "relaxed_in": "r²SCAN", "before_relaxation": {"source": "a calculated one from the Alexandria database", "space_group": "C2/m", "cell": {"a": 12.166, "b": 5.448, "c": 7.615, "beta": 108.68}, "sites": [["Y", "2a", 0, 0, 0], ["Y", "4i", 0.3454, 0, 0.6866], ["Y", "4i", 0.3504, 0, 0.1585], ["N", "2b", 0, 0.5, 0], ["S", "2d", 0, 0.5, 0.5], ["S", "4i", 0.1671, 0, 0.8329], ["S", "4i", 0.1739, 0, 0.332]]}}, "notes_on_the_results": {"notes": ["Through its 2 N and 4 S, Y1 shares edges with 10 Y, and corners with 6 Y (Y–N/S–Y 177 to 180°). Through its 1 N and 5 S, Y2 shares edges with 9 Y, and corners with 6 Y (Y–N/S–Y 170 to 180°). Through its 1 N and 5 S, Y3 shares edges with 10 Y, and corners with 4 Y (Y–N/S–Y 169 to 180°).", "No lower state came from starting with parallel spins."]}, "run_times": {"relaxation_and_ground_state": ["The learned potential PET-MAD, first guess at the structure, which DFT may not use (11 atoms): 13 s on 4 vCPUs (AMD EPYC).", "r²SCAN single point, 2 runs (11 atoms): 17 s (135 k-points, light settings) and 27 s (36 k-points, spin-polarised) on 4 vCPUs (Intel Xeon).", "r²SCAN single point, 3 runs (11 atoms): from 8 s (135 k-points, spin-polarised, light settings) to 15 s (432 k-points) on 16 vCPUs (Intel Xeon), summing to 36 s.", "r²SCAN relaxation (11 atoms, 200 k-points, 5 steps): 7 s on 16 vCPUs (AMD EPYC).", "r²SCAN single point with band energies (11 atoms, 240 k-points, bands at 282 k-points): 22 s on 16 vCPUs (Intel Xeon).", "Together these used 21 vCPU-minutes."]}}